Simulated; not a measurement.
{"formula": "Fr2AgBr5", "space_group": "I4mm", "property": "relaxed structure and formation energy", "method": {"name": "r²SCAN+rVV10", "program": "dft", "known_error": "On compounds with a large volume per atom in our tests, it missed measured formation enthalpies by 0.06 eV per atom and volumes by 1.7% on average."}, "notes": ["The values with spin–orbit coupling rest on a further run, with no atom moved. All the others leave it out.", "The hull is built from a list of measured and predicted phases of these elements, in the same method. Most of those were relaxed by a learned potential and then loosely by DFT, which in a few left the potential's cell as it was.", "A label such as Br1 counts that element's sites, in the structure's order.", "The formation energy is relative to bcc Fr (a calculated form, as the solid has never been made), fcc Ag and solid Br₂.", "Our list of phases has no other structure of this formula, so none was compared.", "Nearly all the compounds of Fr from which the hull is built are copies of like elements' compounds, so a missing competing phase is likelier than usual.", "Francium has no stable isotope, so this crystal is radioactive.", "With spin–orbit coupling a gap in r²SCAN+rVV10 is usually too narrow, so it needn't be nearer the real one than the gap without."], "caution": "Some of these results are doubtful; see the notes after them.", "structure": {"cell": {"a": 7.694, "c": 10.308}, "sites": [["Fr", "4b", 0, 0.5, 0], ["Ag", "2a", 0, 0, 0.2248], ["Br", "2a", 0, 0, 0.9365], ["Br", "8c", 0.2299, 0.2299, 0.2525]], "relaxed_in": "r²SCAN+rVV10", "before_relaxation": {"source": "a guess, made by putting other elements into another crystal's structure, with its cell estimated from like compounds, by learned potentials and a fit to DFT's volumes", "space_group": "I4mm", "cell": {"a": 7.998, "c": 10.025}, "sites": [["Fr", "4b", 0, 0.5, 0], ["Ag", "2a", 0, 0, 0.2226], ["Br", "2a", 0, 0, 0.9352], ["Br", "8c", 0.225, 0.225, 0.2546]]}}, "values": {"formation_energy_eV_per_atom": -1.125, "energy_above_hull_meV_per_atom": 65, "band_gap_eV": 0.58, "gap_is_direct": false, "least_direct_gap_eV": 0.69, "density_g_per_cm3": 5.19, "volume_Å3_per_atom": 38.14, "magnetic_order": "none", "formation_energy_with_spin_orbit_eV_per_atom": -1.125, "band_gap_with_spin_orbit_eV": 0.47, "least_direct_gap_with_spin_orbit_eV": 0.59, "dimensions_of_bonding": 3, "is_polar": true, "nearest_neighbours_Å": {"Ag–Br": 2.52, "Fr–Br": 3.74}, "neighbours": {"Fr": "10 Br (4 at 3.74, 4 at 3.77 and 2 at 3.90 Å)", "Ag": "5 Br (4 at 2.52 and 1 at 2.97 Å) [AgBr₅ square pyramid]", "Br1": "1 Ag at 2.97 Å and 4 Fr at 3.90 Å", "Br2": "1 Ag at 2.52 Å and 4 Fr (2 at 3.74 and 2 at 3.77 Å)"}, "lowest_mixture_of_other_formulas": [{"formula": "FrAgBr3", "space_group": "I4/mmm", "share_of_atoms": 0.625, "formation_energy_eV_per_atom": -1.079, "structure_is_by_analogy": true}, {"formula": "FrBr3", "space_group": "Pnma", "share_of_atoms": 0.25, "formation_energy_eV_per_atom": -1.066, "structure_is_by_analogy": true}, {"formula": "FrBr", "space_group": "Pm-3m", "share_of_atoms": 0.125, "formation_energy_eV_per_atom": -1.992, "structure_is_by_analogy": true}], "energy_above_that_mixture_meV_per_atom": 65}, "notes_on_the_results": {"notes": ["DFT reaches this structure both by itself and after a learned potential has taken the relaxation's first steps. No distortion of lower symmetry was looked for, except any that an order of spins or orbitals brings, so the crystal may be unstable against one.", "With a gap as narrow as this crystal's, r²SCAN+rVV10 can put the wrong valley lowest, as it does in Ge.", "The relaxed crystal is itself among the listed phases, one built by analogy with a form of Cs₂AgBr₅.", "No moments survive from a start with parallel spins.", "The band gap is indirect, from Γ to the zone-boundary point k = (0.5, 0.5, 0.5). The least direct gap lies at Γ. Here k is in the reciprocal axes of the conventional cell.", "At its size, the gap in r²SCAN+rVV10 is typically 20 to 40% too narrow, by our tests, and can be under half the real one."]}, "run_times": {"relaxation_and_ground_state": ["The learned potential PET-MAD, first guess at the structure, which DFT may not use (8 atoms): 10 s on 4 vCPUs (AMD EPYC).", "r²SCAN+rVV10 single point, 5 runs (8 atoms): from 19 s (128 k-points) to 33 s (3×3×3 k-mesh, spin-polarised) on 4 vCPUs (AMD EPYC), summing to 2.1 min.", "r²SCAN+rVV10 relaxation, 3 runs (8 atoms): from 41 s (75 k-points, 2 steps) to 4.0 min (4×4×4 k-mesh, 15 steps) on 4 vCPUs (AMD EPYC), summing to 5.7 min.", "r²SCAN+rVV10 relaxation (8 atoms, 5×5×5 k-mesh, 2 steps): 15 s on 16 vCPUs (AMD EPYC).", "r²SCAN+rVV10 single point with band energies (8 atoms, 75 k-points, bands at 60 k-points): 11 s on 16 vCPUs (AMD EPYC).", "r²SCAN+rVV10 single point with band energies (8 atoms, 75 k-points, bands at 17 k-points): 19 s on 4 vCPUs (AMD EPYC).", "r²SCAN+rVV10+SOC single point with band energies, 2 runs (8 atoms, 75 k-points): 23 s (bands at 10 k-points) and 2.9 min (with a search for the band edges over many further k-points) on 16 vCPUs.", "Together these used 93 vCPU-minutes."]}}